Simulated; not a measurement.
{"formula": "Zn3Al12Ge", "space_group": "P4/mmm", "property": "optical response and colour of a metal", "method": {"name": "r²SCAN", "program": "dft", "known_error": "In our tests on 21 metals, its reflectance near 633 nm missed the measured one by 4 percentage points in the median, but by 19 to 28 in copper, TiN and AuAl₂, and in an earlier test by 38 in VN."}, "notes": ["The spectrum is that of independent particles, without local fields or spin–orbit coupling. The free electrons' damping isn't calculated, but taken as 0.1 eV. The transitions between bands are smeared by 0.1 eV, and their lifetimes, which would smooth peaks and dips, are left out.", "A reflectance is a flat surface's at normal incidence, and the colour is that of its mirror reflection in daylight. They and ε are means over polarisations. The film is free-standing and has that mean ε, and the sunlight is AM1.5G. The sphere is far smaller than the wavelength, and a value for a range is a mean over photon energy. The dip is the lowest clear local minimum from 390 to 750 nm, and its place is only rough.", "The lowest plasmon is taken as the first energy at which ε₁ rises through zero with an ε₂ under 2, or under 5 if that zero is sharp. The strongest peak of energy loss can lie far higher. Over 8 eV ε₁ often grazes zero, so the plasmon can be many eV wide, and another zero could have counted. Its energy hasn't been tested against measurement."], "values": {"unscreened_plasma_energy_of_free_electrons_eV": 10.19, "least_unscreened_plasma_energy_over_polarisations_eV": 9.92, "polarisation_of_plasmon_and_onset": "none, as they are those of the mean ε", "lowest_plasmon_eV": 15.91, "interband_onset_eV": null, "reflectance_percent": {"450 nm": 89, "550 nm": 88, "633 nm": 86, "650 nm": 85}, "permittivity_at_633_nm": {"ε1": -51, "ε2": 37}, "dip_in_reflectance": {"wavelength_nm": 730, "reflectance_percent": 81}, "interband_ε2": {"0.5 eV": 210, "0.75 eV": 81, "1 eV": 48, "1.25 eV": 27, "1.5 eV": 23, "2 eV": 33, "3 eV": 7.9, "5 eV": 1.5}, "plasmonic_quality_−ε1/ε2_at_633_nm": 1.4, "colour_CIELAB": {"L*": 95, "a*": -1, "b*": -1, "C*": 1}, "sunlight_absorbed_by_an_opaque_piece_percent": 10, "daylight_through_a_10_nm_film_percent": 7, "width_of_hyperbolic_range_eV": 0.0, "absorption_of_a_small_sphere_in_water_um2_per_um3": {"400 to 700 nm": 3.0, "700 to 1350 nm": 1.0}, "mean_interband_ε2_from_800_to_2500_nm": 63}, "structure": {"cell": {"a": 3.996, "c": 15.868}, "sites": [["Zn", "1a", 0, 0, 0], ["Zn", "2g", 0, 0, 0.2494], ["Al", "1c", 0.5, 0.5, 0], ["Al", "1d", 0.5, 0.5, 0.5], ["Al", "2h", 0.5, 0.5, 0.2482], ["Al", "4i", 0, 0.5, 0.1241], ["Al", "4i", 0, 0.5, 0.3715], ["Ge", "1b", 0, 0, 0.5]], "relaxed_in": "r²SCAN", "starting_structure": "a calculated one from the Alexandria database"}, "ground_state": {"method": "r²SCAN", "program": "dft", "energy_above_hull_meV_per_atom": 70, "magnetic_order": "none"}, "notes_on_the_results": {"notes": ["The free electrons' plasma energy is 10.19 eV (10.3 across c and 9.9 along c). With the transitions between bands, the lowest plasmon lies at 15.91 eV, where the mean ε₁ rises through zero and ε₂, with the free electrons' part, is 0.15.", "Up to 8 eV, the mean ε₂ of the transitions between bands has a local peak of 46 at 1.8 eV. It is already over 1 at 0.3 eV, the lowest energy that is looked at, so no onset is given. A clear window, in which it stays under 1 just above the plasmon, is looked for only where the plasmon lies under 5 eV.", "Between 0.5 and 5 eV, a small sphere of it in water absorbs with its most prominent peak at 1.68 eV, where its cross-section for each volume is 2.6 μm² per μm³ and ε is −36 + 39i for the polarisation that absorbs most. By 5 eV that cross-section has risen further, to 25. The sphere's plasmon needs ε₁ near −3.5 and a small ε₂."]}, "run_times": {"this_property": ["r²SCAN single point with independent-particle optics (16 atoms, 256 k-points, 128-point k-mesh for the optics, 125 bands, k·p interpolation between the k-points): 1.7 min on 4 vCPUs (AMD EPYC)."]}}